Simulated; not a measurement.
{"formula": "C13H20ClN3O2", "space_group": "P-1", "property": "orbital make-up of the electronic states", "method": {"name": "r²SCAN+rVV10, with Löwdin's projections of the states", "program": "our DFT code", "known_error": "In our tests on 61 crystals, our DFT code and VASP agreed within 0.05 eV on a centre and 1 point on a share nine times in ten, but another choice of orbitals often changes a share by 10 to 60% of itself, and typically moves a centre by 0.1 eV, or by 0.3 for an early metal's d and 0.7 for a metal's p."}, "notes": ["Our DFT code projects the states on free atoms' orbitals, made orthogonal by Löwdin's method, and our own script averages over energy, so counts and shares are approximate.", "A shell's centre is the mean energy of the middle 80% of its filled states, over all its element's atoms, and its marks are the means around their 10% and 90% points. Its count includes its share of the bonds, so a formally empty shell has one too.", "Energies are from the valence-band top, and states are counted down to −12 eV. A shell may have gaps between its marks, so its centre is a mean and needn't be a level. Weight in a distant band can pull a mark far out, and the centre too.", "The shares of the highest filled and the lowest empty state are means over any states that are degenerate with them. Those within 0.3 eV can differ, since a flatter band nearby can outweigh that state.", "The rest of the states lies in shells that aren't named, such as most elements' outer s, or in no orbital, as between the atoms.", "The remaining notes are on the crystal's structure and ground state.", "In a crystal of molecules, the gap in r²SCAN+rVV10 was typically 35 to 45% narrower than by G₀W₀ in our tests."], "caution": "Some of these results are doubtful; see the notes after them.", "structure": {"cell": {"a": 7.329, "b": 8.346, "c": 11.434, "alpha": 89.01, "beta": 83.48, "gamma": 77.98}, "sites": [["C", "2i", -0.0226, 0.0061, 0.2088], ["C", "2i", 0.0428, 0.8721, 0.8777], ["C", "2i", 0.175, 0.0177, 0.716], ["C", "2i", 0.1661, 0.7674, 0.4504], ["C", "2i", 0.1291, 0.1504, 0.0496], ["C", "2i", 0.1774, 0.575, 0.6236], ["C", "2i", 0.2225, 0.7784, 0.888], ["C", "2i", 0.2423, 0.3054, 0.882], ["C", "2i", 0.2872, 0.6351, 0.5169], ["C", "2i", 0.2994, 0.4502, 0.6958], ["C", "2i", 0.3531, 0.9205, 0.7253], ["C", "2i", 0.3771, 0.8019, 0.8132], ["C", "2i", 0.3272, 0.1549, 0.3538], ["H", "2i", 0.0292, 0.6902, 0.0615], ["H", "2i", 0.0564, 0.7188, 0.4147], ["H", "2i", 0.0394, 0.4434, 0.7992], ["H", "2i", 0.0644, 0.5216, 0.5957], ["H", "2i", 0.0998, 0.8712, 0.5082], ["H", "2i", 0.1092, 0.6795, 0.6806], ["H", "2i", 0.1607, 0.1109, 0.6487], ["H", "2i", 0.1147, 0.9293, 0.2148], ["H", "2i", 0.2491, 0.8116, 0.3763], ["H", "2i", 0.247, 0.6839, 0.9542], ["H", "2i", 0.2399, 0.1152, 0.4273], ["H", "2i", 0.3499, 0.5327, 0.4569], ["H", "2i", 0.2705, 0.1414, 0.2712], ["H", "2i", 0.3619, 0.338, 0.6447], ["H", "2i", 0.3341, 0.2833, 0.3653], ["H", "2i", 0.4034, 0.6826, 0.5455], ["H", "2i", 0.4148, 0.5005, 0.7227], ["H", "2i", 0.4533, 0.1624, 0.9542], ["H", "2i", 0.5136, 0.7264, 0.8234], ["H", "2i", 0.5228, 0.3002, 0.8488], ["O", "2i", 0.2861, 0.0751, 0.0677], ["O", "2i", 0.4916, 0.9495, 0.6452], ["N", "2i", 0.1038, 0.2625, 0.9592], ["N", "2i", 0.1827, 0.4104, 0.7993], ["N", "2i", 0.4214, 0.2441, 0.889], ["Cl", "2i", 0.2522, 0.5495, 0.1655]], "relaxed_in": "r²SCAN+rVV10", "starting_structure": "a measured one from the Crystallography Open Database"}, "values": {"filled_shells": {"C 2p": {"electrons_per_atom": 2.8, "centre_eV": -4.87, "lower_mark_eV": -9.0, "upper_mark_eV": -1.6}, "H 1s": {"electrons_per_atom": 0.7, "centre_eV": -5.52, "lower_mark_eV": -10.1, "upper_mark_eV": -2.4}, "O 2p": {"electrons_per_atom": 4.4, "centre_eV": -3.74, "lower_mark_eV": -7.4, "upper_mark_eV": -0.7}, "N 2p": {"electrons_per_atom": 3.8, "centre_eV": -5.74, "lower_mark_eV": -10.3, "upper_mark_eV": -0.9}, "Cl 3p": {"electrons_per_atom": 5.7, "centre_eV": -0.74, "lower_mark_eV": -1.3, "upper_mark_eV": -0.5}}, "shares_within_0.3_eV_of_the_valence_band_top_percent": {"C 2p": 60, "O 2p": 29, "N 2p": 5, "H 1s": 3, "Cl 3p": 2, "the rest": 1}, "shares_within_0.3_eV_of_the_conduction_band_bottom_percent": {"C 2p": 71, "O 2p": 18, "N 2p": 7, "H 1s": 2, "the rest": 4}, "shares_of_the_highest_filled_state_percent": {"C 2p": 63, "O 2p": 26, "N 2p": 5, "H 1s": 4, "Cl 3p": 1, "the rest": 1}, "shares_of_the_lowest_empty_state_percent": {"C 2p": 71, "O 2p": 17, "N 2p": 6, "H 1s": 2, "the rest": 4}}, "ground_state": {"method": "r²SCAN+rVV10", "program": "our DFT code", "energy_above_hull_meV_per_atom": 139, "magnetic_order": "none"}, "notes_on_the_results": {"notes": ["What a shell has below the lowest energy that is counted, as in the 2s bands of N, O and F, is left out, so its count can be short. That limit may run through a band here, so the marks and centres of H 1s and N 2p may depend on it.", "The remaining notes are on the crystal's structure and ground state.", "The crystal's relaxation moved far from the starting structure.", "Its volume ends 8% smaller and its cell's c ends 7% shorter than in the measured structure from which it began. The calculation leaves out thermal and zero-point expansion."]}, "run_times": {"this_property": ["Our DFT code, r²SCAN+rVV10 single point with density of states (78 atoms, 36 k-points, 280-point k-mesh for the density of states): 7.2 min on 16 vCPUs (Intel Xeon)."]}}